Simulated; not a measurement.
{"formula": "CaTa2O6", "space_group": "Pnma", "property": "the electronic permittivity and Born charges in a chosen functional, on the same structure", "method": {"name": "the electrons' response, starting from the crystal as relaxed in r²SCAN", "program": "our DFT code", "settings": {"functional": "pbesol"}, "run_in": "PBEsol", "as_run": ["Our DFT code calculated the response to a field by perturbation theory in PBEsol, on the structure from r²SCAN."], "by_quantity": ["birefringence: PBEsol, on the structure from r²SCAN, of the electrons alone, at long wavelengths; in size", "electronic permittivity: PBEsol, on the structure from r²SCAN", "refractive index: PBEsol, on the structure from r²SCAN, of the electrons alone, at long wavelengths"], "in_general": "Perturbation theory in the chosen functional, with no U, gives the electrons' response to a uniform field, with local fields and exchange and correlation. The structure and magnetic order stay the ground state's, so a difference between functionals is the electrons' alone. Against about 20 crystals' measurements, the mean permittivity in PBEsol was typically 10% high, in r²SCAN 4% high and in HSE06 2% off, more at narrow gaps. Our DFT code, or in a repeat VASP, gives the permittivity and the Born charges, and our own scripts impose the crystal's symmetry and the charges' sum rule, and take square roots for the indices."}, "notes": ["Our DFT code calculated the response to a field by perturbation theory in PBEsol, on the structure from r²SCAN."], "structure": {"cell": {"a": 11.093, "b": 7.505, "c": 5.363}, "sites": [["Ca", "4c", 0.0419, 0.25, 0.0416], ["Ta", "8d", 0.1411, 0.5056, 0.538], ["O", "4c", 0.1449, 0.25, 0.4479], ["O", "4c", 0.378, 0.25, 0.1631], ["O", "8d", 0.0241, 0.5406, 0.2712], ["O", "8d", 0.2122, 0.061, 0.8704]], "relaxed_in": "r²SCAN", "starting_structure": "a measured one from the Crystallography Open Database"}, "values": {"electronic_permittivity_in_PBEsol": 4.98, "refractive_index_in_PBEsol": 2.231, "birefringence_in_PBEsol": 0.21}, "notes_on_the_results": {"notes": ["Electronic permittivity ε∞, with the ions held: 5.09 along a, 5.39 along b and 4.46 along c, with a mean of 4.98. Well below the gap and above the vibrations, the mean gives a refractive index of 2.231, and the birefringence is 0.210.", "Born charges in e, as means over directions: Ca +2.66 (principal values +2.31, +2.43 and +3.24), Ta +6.93 (principal values +5.30, +7.47 and +8.04), O1 −2.95 (principal values −6.07, −1.59 and −1.20), O2 −2.93 (principal values −5.74, −1.76 and −1.30), O3 −2.57 (principal values −3.81, −2.21 and −1.69), O4 −2.75 (principal values −5.34, −1.77 and −1.15)."]}, "run_times": {"this_calculation": ["Our DFT code, PBEsol single point (36 atoms, 24 k-points): 7 s on 4 vCPUs (AMD EPYC).", "Our DFT code, PBEsol DFPT permittivity and Born charges with their ground state (36 atoms, 24 k-points, 128-point k-mesh for the field's response in a reduced basis): 3.5 min on 16 vCPUs (Intel Xeon).", "Together these used 57 vCPU-minutes."]}}